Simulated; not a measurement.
{"formula": "Sr3Ag2Si4", "space_group": "C2/m", "property": "Bader charges", "method": {"name": "r²SCAN, with Bader's analysis of the density", "program": "our DFT code", "known_error": "In our tests on over 100 crystals, our DFT code's and VASP's mean charges of an element differed by 0.01 e in the median, and by about 0.3 e at most, in perchlorates, where our DFT code's match a calculation with all the electrons."}, "notes": ["A Bader charge is not an oxidation state: in a salt it's usually smaller, and in an alloy it also counts how the atoms share the space.", "Our own script averages the atoms' charges, and gives any maximum of the density on a bond between two like atoms of a non-metal or metalloid to those atoms.", "Electrons between the atoms, as in an electride, count as an atom's unless the density has a maximum there."], "values": {"mean_charges_e": {"Sr": 1.4, "Ag": -0.74, "Si": -0.68}, "mean_basin_volumes_Å3": {"Sr": 19.8, "Ag": 26.7, "Si": 26.7}}, "structure": {"cell": {"a": 11.978, "b": 4.182, "c": 8.845, "beta": 97.58}, "sites": [["Sr", "2a", 0, 0, 0], ["Sr", "4i", 0.3341, 0, 0.3322], ["Ag", "4i", 0.389, 0, 0.7225], ["Si", "4i", 0.0507, 0, 0.3976], ["Si", "4i", 0.2787, 0, 0.9441]], "relaxed_in": "r²SCAN", "starting_structure": "a calculated one from the Alexandria database"}, "ground_state": {"method": "r²SCAN", "program": "our DFT code", "energy_above_hull_meV_per_atom": 53, "magnetic_order": "none"}, "run_times": {"this_property": ["Our DFT code, r²SCAN single point with Bader charges (9 atoms, 432 k-points): 10 s on 16 vCPUs (AMD EPYC)."]}}